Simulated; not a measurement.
{"formula": "Cr2O3", "space_group": "R-3c", "property": "relaxed structure and ground state", "method": {"name": "PBE0", "program": "dft", "in_general": "The crystal is relaxed with density functional theory in a plane-wave PAW code, using PBE0, a hybrid functional with a quarter of exact exchange, with spin. DFT starts from a learned potential's guess (PET-MAD or PET-OMat) where that lies near the starting structure, and from the starting structure too where the guess goes far. A few collinear magnetic orders are tried wherever a moment survives, and the relaxation keeps the starting symmetry unless such an order lowers it. All this is at 0 K, for perfectly ordered crystals, without zero-point energy, spin–orbit coupling, a Hubbard U or long-range dispersion forces. Here r²SCAN relaxes each crystal first and searches its magnetic orders. PBE0 then relaxes it again on a coarser k-mesh, and its energy is corrected to the usual mesh by the change that r²SCAN shows between the two. In HSE06, where we tested it, that leaves an error of about 2 meV per atom in an insulator, and up to 20 in a metal. Where both functionals give a crystal no moments and a gap of over 0.15 eV, and r²SCAN shows that the coarser mesh displaces its structure, that is corrected in the same way."}, "values": {"volume_Å3_per_atom": 9.61, "density_g_per_cm3": 5.25, "formation_energy_eV_per_atom": -2.364, "band_gap_eV": 5.34, "least_direct_gap_eV": 5.38, "magnetic_order": "antiferromagnetic", "net_spin_moment_μB_per_formula_unit": 0.0, "largest_atomic_spin_moment_μB": 2.42}, "structure": {"cell": {"a": 4.95, "c": 13.586}, "sites": [["Cr", "12c", 0, 0, 0.1527], ["O", "18e", 0.3053, 0, 0.25]], "relaxed_in": "PBE0", "starting_structure": "a measured one from the Crystallography Open Database", "before_relaxation": {"space_group": "R-3c", "cell": {"a": 4.957, "c": 13.592}, "sites": [["Cr", "12c", 0, 0, 0.1525], ["O", "18e", 0.3057, 0, 0.25]]}}, "measured": ["Measured at an unlisted temperature: a = 4.957 Å and c = 13.592 Å (Sawada, Materials Research Bulletin, 1994; COD 9015000). The relaxed volume is 0.3% smaller. In the measured cell, the relaxed fractional coordinates put every atom within 0.01 Å of its measured place."], "notes_on_the_results": {"notes": ["Relaxed Cr₂O₃: space group R-3c, 10 atoms in the primitive cell, 9.61 Å³ per atom, 5.25 g/cm³", "Neighbours: Cr has 6 O (3 at 1.96 and 3 at 2.01 Å) [CrO₆ octahedron, angles 81 to 99°]. O has 4 Cr (2 at 1.96 and 2 at 2.01 Å). The shortest Cr–Cr distance is 2.64 Å.", "Formation energy: −2.364 eV per atom, from antiferromagnetic bcc Cr (space group Im-3m) and O₂ molecules.", "Magnetism: antiferromagnetic, with no net moment. Spins are opposed in all of the Cr–Cr pairs at 2.64 Å and in all at 2.88 Å. The spins form alternating (012) layers, 1.4 to 2.2 Å apart. The moments within atomic spheres, whose radii are about 0.4 of each atom's shortest bond and so grow with it, are Cr ±2.42 μB. r²SCAN searched the magnetic orders from 12 collinear starts, and its best with opposed spins was then relaxed in PBE0, as were parallel spins. In PBE0 it lies 58 meV per Cr below them. In r²SCAN itself, the best order with opposed spins lies 72 meV per Cr below parallel spins.", "r²SCAN had relaxed the crystal to 9.63 Å³ per atom.", "Band gap (PBE0): 5.34 eV, indirect, from a point near k = (0.19, 0.19, 0) to a point near k = (0, 0.37, 0.68). The least direct gap is 5.38 eV, at the zone-boundary point k = (0, 0.5, 1). On this structure r²SCAN's gap is 2.59 eV, and its least direct gap is 2.65 eV. Here k is in the reciprocal axes of the conventional cell."]}, "run_times": {"this_calculation": ["r²SCAN single point, 19 runs: from 2 s (10 atoms, 4×4×4 k-mesh, light settings) to 29 s (10 atoms, 432 k-points, spin-polarised) on 4 vCPUs, summing to 3.0 min.", "r²SCAN relaxation, 2 runs (10 atoms, spin-polarised, 6 steps): 28 s (108 k-points) and 44 s (98 k-points) on 4 vCPUs (Intel Xeon).", "r²SCAN relaxation (20 atoms, 60 k-points, spin-polarised, 6 steps): 23 s on 16 vCPUs (Intel Xeon).", "PBE0 single point, 4 runs (10 atoms, 4×4×4 k-mesh, spin-polarised): 23 to 36 s each on 16 vCPUs (Intel Xeon), summing to 1.8 min.", "PBEsol+U single point, 2 runs (10 atoms, 3×3×3 k-mesh, spin-polarised): 3 s each on 4 vCPUs (Intel Xeon).", "PBE0 relaxation, 2 runs (10 atoms, 4×4×4 k-mesh, spin-polarised, 5 steps): 67 to 76 s each on 16 vCPUs (Intel Xeon).", "r²SCAN single point with band energies (10 atoms, 432 k-points, bands at 92 k-points, spin-polarised): 16 s on 16 vCPUs (Intel Xeon).", "r²SCAN single point with band energies, 2 runs (10 atoms, 432 k-points, spin-polarised): 27 s (bands at 12 k-points) and 31 s (bands at 31 k-points) on 4 vCPUs (Intel Xeon).", "PBE0 single point with band energies (10 atoms, 108 k-points, bands at 4 k-points, spin-polarised): 2.3 min on 16 vCPUs (Intel Xeon).", "Together these used 2.3 vCPU-hours."]}}